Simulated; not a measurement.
{"formula": "ScPtSb", "space_group": "F-43m", "property": "surface energy and band edges", "of": {"face": "(1 1 1)", "terminations": ["Sb, with Pt at 0.92 Å beneath it as cut", "Sc, with Pt at 0.92 Å beneath it as cut"]}, "method": {"name": "r²SCAN on a slab", "program": "dft"}, "notes": ["The cut breaks 17.2 Sc–Sb (3.18 Å), 5.7 Pt–Sb (2.75 Å) and 5.7 Sc–Pt (2.75 Å) bonds per nm², for the two new faces together.", "The slab's two sides differ, so its energy and stress are their means, and any pair of numbers is in the order of the terminations.", "The slab is bare and stoichiometric. A learned potential (PET-OMat) chose its cut.", "The values leave out spin–orbit coupling.", "The remaining notes are on the crystal's structure and ground state.", "With spin–orbit coupling a gap in r²SCAN is usually too narrow, so it needn't be nearer the real one than the gap without."], "caution": "Some of these results are doubtful; see the notes after them.", "structure": {"cell": {"a": 6.352}, "sites": [["Sc", "4a", 0, 0, 0], ["Pt", "4c", 0.25, 0.25, 0.25], ["Sb", "4b", 0.5, 0.5, 0.5]], "relaxed_in": "r²SCAN", "starting_structure": "a calculated one from the Materials Project", "slab": {"atoms": 18, "thickness_A": 22.0, "surface_cell": {"a": 4.49, "b": 4.49, "gamma": 120.0}}}, "values": {"mean_surface_energy_J_per_m2": null, "ionisation_energy_eV": null, "electron_affinity_eV": null}, "ground_state": {"method": "r²SCAN", "program": "dft", "energy_above_hull_meV_per_atom": 0, "magnetic_order": "none"}, "notes_on_the_results": {"notes": ["As cut, the slab has an electric field inside, from a polar cut or from charge that passes between its sides, and it wasn't relaxed. Another termination of this face needn't have one. Such a field tilts a slab's levels, and makes its energy depend on its thickness. So its figures are unreliable, and none is given as a value.", "The remaining notes are on the crystal's structure and ground state.", "Without spin–orbit coupling, a narrow gap in r²SCAN of a compound of Sb, Te, Hg or Tl can be too wide as well as too narrow."], "on_the_method": {"known_error": "None applies, since it gives no value."}}, "run_times": {"this_property": ["The learned potential PET-OMat, first guess at the structure, which DFT may not use (3 atoms): 12 s on 4 vCPUs (AMD EPYC).", "The learned potential PET-OMat, screening and relaxations of candidate slabs, 4 runs (at most 128 atoms): from 20 s (1 face) to 60 s (8 faces) on 16 vCPUs, summing to 2.4 min.", "r²SCAN relaxation in a fixed cell, 11 runs (cell with vacuum): from 16 s (15 atoms, 25 k-points, 5 steps) to 2.4 min (66 atoms, 9 k-points, 6 steps) on 16 vCPUs (AMD EPYC), summing to 10 min.", "r²SCAN single point, 16 runs: from 26 s (15 atoms, 169 k-points, cell with vacuum) to 5.0 min (66 atoms, 49 k-points, cell with vacuum) on 16 vCPUs (AMD EPYC), summing to 21 min.", "r²SCAN single point, 14 runs: from 11 s (3 atoms, 490 k-points) to 84 s (3 atoms, 3,393 k-points) on 4 vCPUs (AMD EPYC), summing to 9.6 min.", "r²SCAN single point with band energies, 3 runs (cell with vacuum): from 93 s (42 atoms, 81 k-points, bands at 16 k-points) to 4.5 min (66 atoms, 16 k-points, bands at 20 k-points) on 16 vCPUs (AMD EPYC), summing to 7.8 min.", "r²SCAN single point with band energies, 2 runs (3 atoms, bands at 1 k-point): 5 s (7×7×7 k-mesh) and 6 s (6×6×6 k-mesh) on 4 vCPUs (AMD EPYC).", "HSE06 single point (3 atoms, 6×6×6 k-mesh): 8 s on 16 vCPUs (Intel Xeon).", "HSE06 single point, 4 runs (cell with vacuum): from 6.0 min (15 atoms, 25 k-points) to 93 min (48 atoms, 6 k-points) on 16 vCPUs (AMD EPYC), summing to 2.6 h.", "Together these used 54 vCPU-hours.", "These runs were for 6 cuts of its faces together."]}}